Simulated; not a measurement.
{"formula": "Cs3Sr2CaBr9", "space_group": "P-3m1", "property": "band gap", "method": {"name": "HSE06, without phonons or spin–orbit coupling, but for the values that name the coupling", "program": "dft"}, "values": {"band_gap_eV": 5.52, "gap_type": "indirect", "valence_top_at": "A", "conduction_bottom_at": "Γ", "least_direct_gap_eV": 5.64, "least_direct_gap_at": "Γ", "band_gap_with_spin_orbit_eV": 5.42}, "structure": {"cell": {"a": 8.233, "c": 10.091}, "sites": [["Cs", "1a", 0, 0, 0], ["Cs", "2d", "1/3", "2/3", 0.3335], ["Sr", "2d", "1/3", "2/3", 0.8267], ["Ca", "1b", 0, 0, 0.5], ["Br", "3e", 0.5, 0, 0], ["Br", "6i", 0.1624, 0.8376, 0.6612]], "relaxed_in": "r²SCAN+rVV10", "starting_structure": "a calculated one from the Alexandria database"}, "ground_state": {"method": "r²SCAN+rVV10", "program": "dft", "energy_above_hull_meV_per_atom": 29, "band_gap_eV": 4.96, "magnetic_order": "none"}, "notes_on_the_results": {"notes": ["The gap with spin–orbit coupling is HSE06's, less the 0.10 eV that the coupling takes from the gap in r²SCAN on this structure."], "on_the_method": {"known_error": "In our tests on ten ionic halides to which it gave 4 to 6 eV, HSE06 was 1.1 to 2.6 eV narrower than the measured band gap."}}, "run_times": {"this_property": ["HSE06 single point with band energies (15 atoms, 18 k-points, bands at 2 k-points): 26 s on 16 vCPUs (Intel Xeon).", "r²SCAN single point, 2 runs (15 atoms): 7 s (18 k-points) and 25 s (100 k-points) on 4 vCPUs (Intel Xeon).", "r²SCAN single point with band energies (15 atoms, 18 k-points, bands at 35 k-points): 21 s on 16 vCPUs (AMD EPYC).", "r²SCAN single point with band energies (15 atoms, 18 k-points, bands at 8 k-points): 9 s on 4 vCPUs (Intel Xeon).", "r²SCAN+SOC single point with band energies (15 atoms, 18 k-points, with a search for the band edges over many further k-points): 22 s on 16 vCPUs (Intel Xeon).", "Together these used 21 vCPU-minutes.", "Of these, the runs added for a study of the band edges with spin–orbit coupling (methods run: r²SCAN, r²SCAN+SOC) used 14 vCPU-minutes.", "A calculation may also rest on runs that weren't added for it."]}}